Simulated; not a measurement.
{"formula": "ZrTiO4", "space_group": "P1", "property": "second-order optical susceptibility", "method": {"name": "r²SCAN perturbation theory to third order, for the electrons at low frequency with the ions held", "program": "The DFT code, with our own scripts for the figures over directions", "known_error": "In our tests on 17 crystals with gaps over 1.5 eV in r²SCAN, a main entry was typically 15% from the one measured with infrared light and at worst 3 times it, in NaNO₂, and small entries were far rougher."}, "notes": ["The response has local fields but no excitons, and keeps r²SCAN's own gap, which is about 3.2 eV on its k-mesh, though a mesh can miss the band edges.", "d is half of χ⁽²⁾, in Voigt's notation with x along a and y in the plane of a and b. Symmetry, and Kleinman's at low frequency, gives the entries that aren't listed, and all change sign in the inverted crystal.", "A powder's d is Kurtz and Perry's root mean square over orientations, which ignores phase matching. The largest d is a size, without its sign.", "The remaining notes are on the crystal's structure and ground state.", "In a wide-gap oxide of Ti, V, Nb, Ta, Mo or W, the gap in r²SCAN is typically 0 to 15% below the measured edge of absorption, by our tests."], "values": {"powder_d_pm_per_V": 2.81, "largest_d_with_pump_and_harmonic_polarised_alike_pm_per_V": 5.72, "light_polarised_for_that_d": "at θ = 13° from z and φ = −115° from x", "d_pm_per_V": {"d33": -5.08, "d11": -1.82, "d23": 1.75, "d22": 1.72, "d32": 1.48, "d13": 0.65, "d16": 0.57, "d31": 0.48, "d12": -0.43, "d14": -0.05}, "refractive_indices_for_light_polarised": {"at θ = 86° from z and φ = 95° from x": 2.272, "at θ = 23° from z and φ = −164° from x": 2.387, "at θ = 67° from z and φ = 3° from x": 2.42}, "miller_ratio_pm_per_V": 0.029}, "structure": {"cell": {"a": 4.911, "b": 5.388, "c": 10.003, "alpha": 94.71, "beta": 92.35, "gamma": 91.24}, "sites": [["Zr", "1a", 0, 0, 0], ["Zr", "1a", 0.0195, 0.0175, 0.5007], ["Zr", "1a", 0.4355, 0.5023, 0.0041], ["Zr", "1a", 0.9476, 0.5771, 0.7197], ["Ti", "1a", 0.4733, 0.4774, 0.4781], ["Ti", "1a", 0.4937, 0.1166, 0.7422], ["Ti", "1a", 0.521, 0.0763, 0.2339], ["Ti", "1a", 0.9761, 0.5894, 0.2366], ["O", "1a", 0.1769, 0.6933, 0.8917], ["O", "1a", 0.177, 0.332, 0.1395], ["O", "1a", 0.2146, 0.665, 0.3951], ["O", "1a", 0.2295, 0.8802, 0.6532], ["O", "1a", 0.237, 0.3634, 0.6153], ["O", "1a", 0.2344, 0.1975, 0.8783], ["O", "1a", 0.2722, 0.8297, 0.145], ["O", "1a", 0.3112, 0.1639, 0.3842], ["O", "1a", 0.6568, 0.1758, 0.0735], ["O", "1a", 0.6657, 0.4201, 0.8334], ["O", "1a", 0.7102, 0.411, 0.3192], ["O", "1a", 0.7238, 0.2316, 0.594], ["O", "1a", 0.7392, 0.7099, 0.556], ["O", "1a", 0.7397, 0.9183, 0.8191], ["O", "1a", 0.7855, 0.6845, 0.081], ["O", "1a", 0.7993, 0.9164, 0.3145]], "relaxed_in": "r²SCAN", "starting_structure": "a calculated one from the Alexandria database"}, "ground_state": {"method": "r²SCAN", "program": "dft", "energy_above_hull_meV_per_atom": 21, "magnetic_order": "none"}, "notes_on_the_results": {"notes": ["Miller's ratio is the powder's d over the cube of the mean linear susceptibility. The run bounds its own numerical error at 0.01 pm/V in an entry of d.", "The remaining notes are on the crystal's structure and ground state.", "Another structure of this formula, one from Alexandria in space group P2/c, lies 17 meV per atom below the crystal."]}, "run_times": {"this_property": ["r²SCAN DFPT Raman tensors and χ⁽²⁾ with their ground state (24 atoms, 24 k-points, 32-point k-mesh for the density and further k-points of its own for the field's response): 2.6 min on 16 vCPUs (AMD EPYC)."]}}